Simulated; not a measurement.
{"formula": "Ba3MoO6", "space_group": "C2/m", "property": "dielectric response", "method": {"name": "r²SCAN perturbation theory, at 0 K", "program": "dft", "known_error": "In our tests against measurements, in r²SCAN, electronic permittivities under 5, in transition metals' compounds, were typically 10% off (4 crystals), and static ones from 20 to 40 were 16% off (20, mostly measured at room temperature)."}, "notes": ["The indices and the reflectance, at normal incidence, hold well below the gap and above the vibrations, and the polarisability is by Clausius and Mossotti's relation. A single permittivity is a mean over directions, and the single index and the reflectance follow from the mean electronic permittivity. The principal indices are listed lowest first, and the birefringence is their spread.", "Tensors have x along a and y in the plane of a and b, and a Born tensor is that of the atom at its site's listed position, with a row for each direction of the field. An element's sites are numbered in the structure's order.", "The listed frequencies are harmonic, at Γ and transverse, with each degenerate set given once. Stability away from Γ wasn't calculated.", "The remaining notes are on the crystal's structure and ground state.", "The gap in r²SCAN is typically 20 to 30% too narrow, by our tests."], "structure": {"cell": {"a": 10.503, "b": 6.091, "c": 6.315, "beta": 123.38}, "sites": [["Ba", "2a", 0, 0, 0], ["Ba", "4i", 0.243, 0, 0.7272], ["Mo", "2d", 0, 0.5, 0.5], ["O", "4i", 0.2956, 0, 0.1996], ["O", "8j", 0.0588, 0.2769, 0.3523]], "relaxed_in": "r²SCAN", "starting_structure": "a calculated one from the Alexandria database"}, "values": {"static_permittivity": 36.8, "electronic_permittivity": 4.47, "ionic_permittivity": 32.3, "refractive_index": 2.11, "principal_refractive_indices": [2.104, 2.113, 2.126], "birefringence": 0.023, "reflectance_below_the_gap": 0.128, "electronic_polarisability_Å3_per_formula_unit": 21.6, "static_permittivity_tensor": [[35.0, 0, 3.4], [0, 53.8, 0], [3.4, 0, 21.6]], "electronic_permittivity_tensor": [[4.48, 0, 0.05], [0, 4.46, 0], [0.05, 0, 4.47]], "born_charges_e": [{"site": "Ba1", "mean": 3.34, "tensor": [[3.14, 0, -0.43], [0, 3.12, 0], [0.4, 0, 3.77]]}, {"site": "Ba2", "mean": 2.73, "tensor": [[2.69, 0, 0.05], [0, 2.81, 0], [-0.2, 0, 2.7]]}, {"site": "Mo", "mean": 7.68, "tensor": [[8.0, 0, -0.01], [0, 7.65, 0], [0.37, 0, 7.38]]}, {"site": "O1", "mean": -2.73, "tensor": [[-2.87, 0, -1.38], [0, -1.62, 0], [-1.42, 0, -3.71]]}, {"site": "O2", "mean": -2.76, "tensor": [[-2.69, 1.14, 0.78], [1.11, -3.29, -0.86], [0.62, -0.77, -2.29]]}], "infrared_active_frequencies_cm-1": [68, 107, 108, 113, 124, 159, 167, 218, 259, 301, 317, 328, 469, 480, 502], "permittivity_that_each_adds": [11.6, 0.5, 1.31, 6.63, 1.14, 2.98, 1.35, 0.02, 0.0, 1.31, 1.62, 1.58, 0.75, 0.84, 0.66], "other_optical_frequencies_cm-1": [71, 99, 104, 113, 144, 217, 393, 396, 416, 506, 512, 759], "highest_polar_longitudinal_frequency_cm-1": 675}, "ground_state": {"method": "r²SCAN", "program": "dft", "energy_above_hull_meV_per_atom": 26, "magnetic_order": "none"}, "notes_on_the_results": {"notes": ["Of the 32.3 that the ions add to the mean permittivity, 11.6 comes from the vibration at 68 cm⁻¹ (kinetic energy 61% O and 30% Ba), 6.63 from that at 113 cm⁻¹ (48% Ba, 42% O and 10% Mo) and 2.98 from that at 159 cm⁻¹ (37% O, 37% Ba and 26% Mo). The polar vibrations' mean frequency, weighted by what each adds and taken over inverse squares, is 96 cm⁻¹.", "The lowest optical vibration's kinetic energy is 61% O and 30% Ba, and the highest one's 100% O.", "The structure's symmetry forbids piezoelectricity."]}, "run_times": {"this_property": ["r²SCAN DFPT Γ-point phonons, permittivity and Born charges with their ground state (10 atoms, 96 k-points, 384-point k-mesh for the field's response in a reduced basis): 10 min on 16 vCPUs (Intel Xeon)."]}}